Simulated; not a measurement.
{"property": "adsorption energy", "adsorbate": "AlMe2Cl", "adsorbate_name": "chlorodimethylaluminium", "adsorbate_formula": "C2H6AlCl", "surface": "TiN(111), with a full layer of NH in the places of the next N", "series": ["Adsorption of the methylaluminium chlorides on TiN(111), with a full layer of NH in the places of the next N, changing the number of Cl", "Adsorption of compounds of Al on TiN(111), with a full layer of NH in the places of the next N, changing the ligands", "Adsorption of AlMe2Cl on NHx-ended nitrides, changing the nitride", "Adsorption of AlMe2Cl on TiN(111), changing how the surface is ended"], "definition": "The energy of the slab with one adsorbate, less those of the relaxed clean slab and the free adsorbate, so that a negative one means binding. It has no zero-point, thermal or spin–orbit term.", "method": "Plane-wave PAW DFT, with a dipole correction and Gaussian smearing of 0.2 eV, extrapolated to none. r²SCAN+rVV10 relaxed the slabs at a cutoff of 570 eV with a shifted 2×2 mesh, and their energies are single points with a shifted 3×3 mesh. rev-vdW-DF2 and vdW-DF2 each relaxed the lowest structure and its references again, with no search of its own (so a looser form may be lower in it) and with the slab scaled to its own lattice, at 510 eV (570 for vdW-DF2). The free adsorbate is in a box, at Γ with 0.01 eV of smearing, relaxed from a conformer that the learned potential OrbMol chose. The DFT code's cutoffs are the middle of a smooth edge, and its single points have its search for lower electronic states. The slab's runs have no spin.", "slab": "The slab was cut from the bulk crystal, with 7 atomic layers, of which 4 are Ti. The lowest 3 are held at the bulk's places. A held layer of O covers its back. Its cell has 48 Ti, 48 N, 12 H and 12 O, and one adsorbate on one side, which is 1.08 per nm².", "search": "The learned potential PET-MAD with D3 and another learned potential proposed poses from 240 starts and 72 further moves. DFT took a few steps in 10 trials, and went on to relax 2. The search was for the whole molecule, and didn't look for its reactions, whose products may lie much lower. Starts were put in contact, so a barrier may lie between the gas and a structure here.", "known_errors": "This sort of face wasn't checked against measurements. On others r²SCAN+rVV10 mostly bound small adsorbates too strongly, with mean errors of 23% for atoms, radicals and CO on bare metals, 31% for other molecules there and 41% on bare conducting compounds. Against the RPA on its own structures, on Cu, Ru, Mo and TiN, r²SCAN+rVV10 bound molecules more strongly by 0.42 eV on average (44%, in 38 cases), and atoms and radicals by 0.45 eV (12%, in 17). rev-vdW-DF2 did so by 21% and 13%. In 70 random cases, two searches that were at least as thorough as this one differed by over 0.05 eV in five (by up to 1.2 eV, or about 50%), and in a sixth only one of them found a minimum with the molecule whole. So a lower structure is missed in a few per cent or more. In 25 cases, 1.3 to 2 times the area moved the energy by 0.02 eV on average (1%), and 0.19 at most. On ten metallic faces two more held layers moved CO's and O's energies by 0.06 eV on average (2%), and by 0.13 at most.", "notes": ["The full, ordered layer is an idealised ending.", "The energies count from a single molecule, but its vapour can be largely dimers or larger clusters, from which it would bind less strongly."], "adsorption_energy_eV": {"r²SCAN+rVV10": -1.5, "rev-vdW-DF2": -1.28, "vdW-DF2": -0.93}, "agreement": "The 3 functionals agree on the sign. They span 0.57 eV, or 38% of r²SCAN+rVV10's value.", "the_same_from_half_of_[AlMe2Cl]2_eV": {"r²SCAN+rVV10": -0.78, "rev-vdW-DF2": -0.64, "vdW-DF2": -0.41}, "in_r²SCAN+rVV10": {"geometry": {"about": "A bond here is a distance within 0.4 Å of the sum of two covalent radii, or 0.3 Å with H.", "binding": "Its Al is bonded to 1 N of the surface. It accepts 2 hydrogen bonds. Within the slab 1 N–H bond opened and 1 N–H bond formed.", "bonds_to_the_surface": {"adsorbate Al (which had bonds to 2 C and 1 Cl) to surface N (which had bonds to 1 H and 3 Ti)": {"ang": [1.93], "bond_index_ICOBI": [0.62]}}, "hydrogen_bonds_ang": [{"surface N–H···Cl": 2.21}, {"surface N–H···Cl": 2.36}], "height_of_its_lowest_Al_over_the_outermost_N_ang": 1.96, "its_most_changed_bonds_free_and_adsorbed_ang": {"Al–Cl": [[2.112, 2.255]], "Al–C": [[1.937, 1.99], [1.937, 1.987]]}, "angles_free_and_adsorbed_deg": {"at its bonded Al": [[116.4, 116.5, 127.1], [100.7, 103.6, 107.9]]}, "largest_move_in_the_slab_but_for_H_ang": {"N": 0.22}, "shortest_distance_to_its_periodic_images_ang": 5.41}, "parts_of_the_energy_eV": {"straining_the_slab": 1.07, "straining_the_adsorbate": 1.21, "between_its_periodic_images_without_the_slab": 0.0, "joining_the_two_in_those_shapes": -3.78}, "rVV10's_term_within_the_whole_eV": -0.44, "bader_charges_e": {"net_on_the_adsorbate's_atoms": 0.03, "at_its_closest_bonds_before_and_after": {"adsorbate Al (which had bonds to 2 C and 1 Cl)": [2.36, 2.43], "surface N (which had bonds to 1 H and 3 Ti)": [-1.45, -1.77]}}, "dipole_of_the_free_adsorbate_debye": 2.09, "work_function_clean_and_covered_eV": [2.49, 4.43], "structure": {"about": "In Å, from the slab's nearest atom, with z along the outward normal.", "cell_ang": [[10.347, 0.0, 0.0], [-5.174, 8.961, 0.0], [0.0, 0.0, 31.0]], "adsorbate": ["Al 0.13 0.06 1.92", "C 0.46 1.82 2.77", "H 0.62 1.60 3.83", "H -0.40 2.50 2.76", "H 1.33 2.40 2.45", "C 1.33 -1.27 2.78", "H 1.01 -1.32 3.83", "H 2.38 -0.94 2.82", "H 1.33 -2.31 2.42", "Cl -1.90 -0.44 2.77"], "nearest_atoms_of_the_slab": ["N 0.00 0.00 0.00", "H 0.01 2.96 0.93", "H 2.58 -1.50 0.94", "H -0.04 -2.98 0.96", "H 2.61 1.49 0.96", "H -2.53 -1.49 0.93", "H -2.61 0.76 0.87", "H 2.58 4.49 0.96", "H 2.64 -4.39 0.96", "N 0.00 -3.00 -0.06", "N 2.60 -1.50 -0.07", "N 0.00 3.00 -0.08", "N 2.60 1.49 -0.06", "H -2.65 2.34 0.72", "N -2.59 -1.49 -0.09", "N -2.68 1.49 0.14", "Ti 0.86 1.47 -1.08", "Ti 0.86 -1.47 -1.07", "N 2.59 4.48 -0.06", "H 5.20 -0.01 0.96", "N 2.59 -4.50 -0.05", "Ti -1.66 -0.03 -1.13"]}}, "as_the_other_functionals_relaxed_it": {"rev-vdW-DF2": {"lattice_longer_by_percent": 0.1, "bond_from_its_Al_to_N_ang": 1.94}, "vdW-DF2": {"lattice_longer_by_percent": 2.5, "bond_from_its_Al_to_N_ang": 1.99}}, "orbital_levels_from_the_vacuum_eV": {"about": "An empty level within 1.2 eV of the vacuum is left out.", "r²SCAN+rVV10": {"free_adsorbate": {"highest_filled": -6.88}}}, "runs_below": "They are those on the slab with its adsorbate, and any that ran out of memory. The references' had like inputs, and are left out with their warnings. The first steps were stopped after six on purpose, which the DFT code can call a failure.", "run_times": ["relaxations with a learned potential, and not DFT, 2 runs (130 atoms): 2 to 39 s each on one shared H100.", "anneals by molecular dynamics, and relaxations with a learned potential, and not DFT (130 atoms): 25 s on one shared H100.", "search for poses with the learned potential PET-MAD-S 1.6.0 and D3 (130 atoms): 1,515 s on 16 vCPUs (AMD EPYC).", "r²SCAN+rVV10 first steps from several poses in the DFT code, 3 runs (130 atoms): 376 to 753 s each on 8 vCPUs (AMD EPYC).", "run in the DFT code that needed more memory, 3 runs: 62 to 749 s each on 8 vCPUs (AMD EPYC).", "r²SCAN+rVV10 single point (130 atoms): 340 s on 16 vCPUs (AMD EPYC).", "r²SCAN+rVV10 single point (130 atoms): 512 s on 8 vCPUs (AMD EPYC).", "rev-vdW-DF2 relaxation (130 atoms): 223 s on 8 vCPUs (AMD EPYC).", "rev-vdW-DF2 single point (130 atoms): 109 s on 8 vCPUs (AMD EPYC).", "vdW-DF2 relaxation (130 atoms): 200 s on 8 vCPUs (AMD EPYC).", "vdW-DF2 single point (130 atoms): 69 s on 16 vCPUs (AMD EPYC)."]}